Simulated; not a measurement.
{"material": "amorphous SiO₂/largely crystalline HfO₂ with an oxide layer of 75% Pm and 25% W", "family": "dipole layers between amorphous silica and largely crystalline hafnia", "design": {"dopant": "W", "codopant": "Pm", "share": 75}, "added_cations_1e14_per_cm2": {"Pm": 5.44, "W": 1.81}, "method": "Learned potentials made this structure. NEP89 quenched the two films, and PET-MAD relaxed them, and then, with every mass set to 25 u, melted the middle of the stack at 5000 K, held it at 3200 K for 4.5 ps, cooled it to 1400 K in 9 ps and then to 100 K, and relaxed it. r²SCAN in our DFT code at 500 eV (PAW, Γ point, dipole correction) then relaxed it for up to 12 steps, towards 0.12 eV/Å. Atoms tagged 0 stayed where the potentials put them, and those tagged 2 moved as one body. The undoped stacks' and crystalline oxides' values were calculated beforehand in our DFT code, with the same PAW files. A threshold shift is the vacuum step of a blank, which is the same stack with a layer of HfO₂, less this stack's. The learned potential is poor for open 4f shells, so it melted La in place of Pm, and only the DFT relaxation tells the two apart. There Pm is trivalent, with its 4f electrons held in the core, so their levels are left out of the gap.", "check_against_measurements": "This method missed its check: for six elements, differences between mean shifts were 0.32 V off, where 0.25 was allowed and predicting no change gives 0.44. That supports a large change's direction, and not its size. The other quantities are unchecked. No measured shift was compared for Pm. No measured shift was compared for W.", "limits": "There is no silicon channel, gate metal or fixed charge, and the layer was put at the interface by hand. The potentials have no explicit long-range electrostatics. PET-MAD's energies favour large dipoles more than r²SCAN's do, so it probably exaggerates differences between layers. The slab's free faces can set its gap. The melt's height is fixed by an assumed volume for each oxide, which the added thickness mostly repeats.", "note": "This is one small glass. Its step scatters from glass to glass by 0.6 to 1.2 V, depending on the layer, so only the mean of many is a prediction. A state's shares are as our DFT code divides it among the atoms, and another division would give other shares.", "caution": "Some of these results are doubtful; see the notes after them.", "zero_of_the_shifts": "The blank only adds HfO₂ to HfO₂, which should shift nothing, yet its vacuum step lies 0.26 ± 0.05 V from that of the stack with no layer, for an unknown cause. So the zero of these shifts is unsure by about that much, and those from the blank were mostly more negative than the measured ones.", "threshold_shift_of_all_cells_V": {"mean": -0.418, "standard_error": 0.075, "cells": 128, "mean_from_the_stack_with_no_layer": -0.153}, "r2SCAN": {"vacuum_step_hafnia_less_silica_eV": 1.58, "slab_gap_eV": 1.805, "highest_filled_state_shares": {"O": 0.96, "Si": 0.0, "Hf": 0.04, "Pm": 0.0, "W": 0.0}, "lowest_empty_state_shares": {"O": 0.39, "Si": 0.01, "Hf": 0.01, "Pm": 0.01, "W": 0.58}, "threshold_shift_V": -3.409, "largest_force_left_eV_per_angstrom": 0.094, "dopants": {"Pm": {"effective_coordination_number": 5.03, "oxygen_bond_angstrom": 2.34, "share_of_its_oxygens_on_Si": 0.32, "share_of_its_oxygens_on_Hf": 0.56}, "W": {"effective_coordination_number": 4.61, "oxygen_bond_angstrom": 1.829, "share_of_its_oxygens_on_Si": 0.22, "share_of_its_oxygens_on_Hf": 0.33}}, "Si_O_Si_bridges": 44, "oxygens_on_one_Si": 8, "O_O_bonds": 0}, "structure_from_the_learned_potentials": {"cell_angstrom": [10.5, 10.5, 30.0], "elements": "O O Si O O Si O O O O Si Si O Si O O Si Si Si O Si O O O Si Si O O O O Si Si O O O O Si O O O O O Si O Si Si O Si O O O O Si O O O O O O O O Si O Si Si Si O O Si O O O O O Hf O O O O O O Hf Hf Hf Hf O Hf Hf O O O O O O O Hf O Hf O O O O O O Hf O Hf Hf O O Hf O Hf O O O O O Hf Hf Hf O O Hf O O O Hf O O O Hf Hf O O Hf O O O O Hf Hf O O O O O Pm O O W W Pm O O Pm O Pm Pm O O O Pm O O O O", "tags": "10011100110111100111001010010100011010000001010000110001011001111111010121122121211112211111222221211221122211222122111111112222111221221211222211111111111111111111111", "positions_angstrom": [[1.428, 5.49, 11.849], [4.109, 6.675, 7.52], [1.584, 4.051, 8.043], [0.095, 7.247, 12.918], [6.3, 4.308, 11.225], [2.386, 4.45, 11.058], [2.352, 7.379, 5.767], [8.678, 5.124, 7.66], [1.575, 0.789, 12.608], [8.883, 3.567, 9.793], [1.629, 8.667, 6.487], [6.902, 4.189, 12.76], [8.525, 3.984, 12.288], [1.455, 8.285, 9.694], [6.538, 10.039, 12.216], [1.655, 8.47, 8.114], [7.398, 9.168, 8.576], [3.628, 8.083, 11.71], [6.942, 0.325, 10.844], [8.728, 0.526, 14.34], [3.836, 0.393, 6.345], [2.869, 3.189, 7.575], [3.87, 5.004, 10.74], [0.127, 3.354, 7.879], [1.147, 2.394, 12.776], [7.943, 5.652, 6.296], [7.91, 9.407, 5.476], [0.184, 7.377, 9.97], [6.96, 10.434, 7.656], [2.878, 7.715, 10.316], [5.672, 6.67, 7.94], [6.789, 10.482, 6.035], [5.194, 10.15, 5.795], [1.266, 9.725, 10.522], [5.218, 7.746, 11.673], [5.534, 3.272, 6.701], [1.496, 6.489, 13.172], [0.074, 8.82, 5.999], [6.182, 8.06, 8.635], [6.534, 6.389, 6.608], [7.602, 4.289, 5.424], [2.514, 9.981, 6.093], [3.943, 3.288, 6.346], [3.038, 1.212, 10.305], [9.007, 8.393, 6.202], [6.523, 8.365, 12.429], [3.984, 0.674, 7.95], [2.973, 6.073, 6.514], [8.116, 2.613, 7.327], [3.692, 1.853, 5.591], [7.828, 9.763, 9.996], [1.648, 4.21, 9.654], [9.042, 3.619, 8.175], [3.614, 4.779, 5.692], [7.008, 1.477, 5.391], [0.823, 2.879, 14.254], [8.846, 6.849, 5.649], [2.39, 3.177, 12.056], [10.408, 2.396, 11.679], [8.65, 8.45, 7.8], [5.913, 5.393, 8.908], [2.36, 0.147, 11.312], [7.909, 1.558, 11.204], [8.926, 2.807, 11.246], [4.347, 1.407, 9.363], [5.226, 4.418, 10.048], [1.568, 5.765, 14.573], [4.835, 2.966, 9.407], [7.038, 2.917, 6.161], [7.983, 7.904, 11.976], [1.665, 5.462, 7.265], [5.596, 0.64, 10.056], [0.472, 5.916, 24.603], [8.935, 9.271, 20.815], [8.192, 3.983, 20.494], [8.112, 7.657, 22.594], [5.392, 0.662, 22.789], [8.204, 6.804, 15.542], [8.157, 2.405, 24.548], [0.503, 5.903, 17.164], [0.467, 2.416, 24.608], [9.242, 7.945, 16.885], [0.984, 4.288, 15.936], [0.333, 5.92, 19.21], [7.936, 7.539, 20.376], [0.465, 9.419, 24.609], [6.865, 4.157, 24.176], [3.955, 7.608, 19.992], [6.33, 8.285, 14.029], [9.422, 4.162, 18.946], [1.838, 7.457, 19.47], [4.383, 0.512, 18.628], [8.113, 4.154, 22.59], [8.157, 9.402, 24.554], [5.392, 4.162, 22.786], [1.614, 7.667, 24.18], [0.142, 0.664, 22.792], [1.862, 9.617, 18.466], [2.862, 7.673, 22.593], [0.068, 9.14, 17.944], [1.65, 0.994, 19.192], [8.112, 0.654, 22.596], [5.392, 7.665, 22.788], [6.091, 7.86, 19.595], [0.379, 2.614, 19.216], [0.14, 7.666, 22.793], [4.276, 2.412, 23.075], [6.863, 7.657, 24.179], [4.264, 9.48, 20.898], [4.981, 2.633, 15.604], [1.612, 0.667, 24.183], [8.162, 5.901, 24.549], [9.528, 2.411, 23.077], [4.324, 2.591, 20.812], [5.716, 2.41, 24.603], [2.908, 9.418, 24.553], [6.67, 4.966, 16.238], [7.009, 2.254, 20.471], [4.831, 4.439, 19.956], [8.392, 0.694, 20.314], [5.805, 9.415, 17.809], [1.99, 10.453, 16.692], [9.624, 2.382, 20.948], [5.14, 0.804, 20.38], [2.863, 4.165, 22.59], [2.913, 5.917, 24.544], [2.91, 2.42, 24.552], [9.53, 5.911, 23.077], [6.743, 10.425, 19.439], [3.768, 8.556, 18.138], [5.377, 3.232, 18.222], [9.526, 9.414, 23.08], [6.861, 0.657, 24.18], [6.658, 5.15, 20.107], [5.719, 5.91, 24.6], [4.28, 5.914, 23.071], [9.303, 5.907, 20.93], [0.142, 4.162, 22.792], [0.603, 2.662, 17.117], [5.293, 10.456, 16.238], [1.617, 4.164, 24.178], [4.275, 9.414, 23.078], [5.715, 9.41, 24.606], [2.863, 0.671, 22.596], [6.448, 2.885, 13.5], [2.776, 4.184, 16.483], [1.445, 4.302, 19.513], [9.859, 0.609, 16.502], [10.167, 8.923, 15.324], [4.737, 5.983, 14.856], [6.229, 3.303, 16.646], [6.383, 6.683, 15.142], [9.834, 9.464, 13.264], [9.362, 1.197, 18.69], [2.828, 7.415, 12.948], [6.474, 0.752, 14.521], [4.153, 5.928, 21.046], [3.35, 6.542, 16.673], [3.196, 1.785, 17.125], [8.997, 7.078, 18.742], [6.935, 5.631, 13.455], [7.826, 9.298, 17.106], [9.337, 6.223, 11.235], [4.176, 5.798, 18.593], [5.758, 7.604, 16.567], [3.526, 9.699, 11.915], [7.582, 2.178, 16.46]]}, "structure_after_r2SCAN": {"cell_angstrom": [10.5, 10.5, 30.0], "elements": "O O Si O O Si O O O O Si Si O Si O O Si Si Si O Si O O O Si Si O O O O Si Si O O O O Si O O O O O Si O Si Si O Si O O O O Si O O O O O O O O Si O Si Si Si O O Si O O O O O Hf O O O O O O Hf Hf Hf Hf O Hf Hf O O O O O O O Hf O Hf O O O O O O Hf O Hf Hf O O Hf O Hf O O O O O Hf Hf Hf O O Hf O O O Hf O O O Hf Hf O O Hf O O O O Hf Hf O O O O O Pm O O W W Pm O O Pm O Pm Pm O O O Pm O O O O", "tags": "10011100110111100111001010010100011010000001010000110001011001111111010121122121211112211111222221211221122211222122111111112222111221221211222211111111111111111111111", "positions_angstrom": [[1.478, 5.425, 11.913], [4.109, 6.675, 7.52], [1.584, 4.051, 8.043], [0.364, 7.329, 12.961], [6.332, 4.178, 11.184], [2.429, 4.429, 11.051], [2.352, 7.379, 5.767], [8.678, 5.124, 7.66], [1.579, 0.737, 12.569], [8.878, 3.546, 9.762], [1.629, 8.667, 6.487], [6.978, 4.169, 12.709], [8.618, 4.027, 12.219], [1.466, 8.188, 9.703], [6.59, 10.082, 12.266], [1.655, 8.47, 8.114], [7.398, 9.168, 8.576], [3.77, 8.039, 11.628], [6.969, 0.343, 10.875], [8.836, 0.515, 14.285], [3.836, 0.393, 6.345], [2.869, 3.189, 7.575], [3.908, 5.005, 10.736], [0.127, 3.354, 7.879], [1.196, 2.366, 12.689], [7.943, 5.652, 6.296], [7.91, 9.407, 5.476], [0.228, 7.238, 9.997], [6.96, 10.434, 7.656], [2.945, 7.68, 10.262], [5.672, 6.67, 7.94], [6.789, 10.482, 6.035], [5.194, 10.15, 5.795], [1.26, 9.623, 10.542], [5.388, 7.81, 11.536], [5.534, 3.272, 6.701], [1.714, 6.464, 13.202], [0.074, 8.82, 5.999], [6.182, 8.06, 8.635], [6.534, 6.389, 6.608], [7.602, 4.289, 5.424], [2.514, 9.981, 6.093], [3.943, 3.288, 6.346], [3.025, 1.125, 10.271], [9.007, 8.393, 6.202], [6.628, 8.395, 12.446], [3.984, 0.674, 7.95], [2.973, 6.073, 6.514], [8.116, 2.613, 7.327], [3.692, 1.853, 5.591], [7.807, 9.757, 9.999], [1.68, 4.233, 9.643], [9.042, 3.619, 8.175], [3.614, 4.779, 5.692], [7.008, 1.477, 5.391], [0.856, 2.916, 14.126], [8.846, 6.849, 5.649], [2.467, 3.1, 11.965], [10.476, 2.38, 11.573], [8.65, 8.45, 7.8], [5.913, 5.393, 8.908], [2.37, 0.058, 11.292], [7.97, 1.559, 11.182], [8.985, 2.81, 11.208], [4.351, 1.388, 9.378], [5.246, 4.389, 10.042], [1.778, 5.753, 14.605], [4.794, 2.958, 9.378], [7.038, 2.917, 6.161], [8.16, 8.029, 12.081], [1.665, 5.462, 7.265], [5.621, 0.666, 10.082], [0.415, 5.802, 24.443], [8.804, 9.171, 20.626], [8.216, 3.908, 20.342], [8.055, 7.544, 22.434], [5.334, 0.548, 22.629], [8.252, 6.743, 15.415], [8.099, 2.292, 24.389], [0.606, 5.812, 17.059], [0.409, 2.303, 24.448], [9.23, 7.926, 16.796], [1.044, 4.194, 15.895], [0.346, 5.827, 19.105], [7.883, 7.391, 20.225], [0.408, 9.305, 24.45], [6.807, 4.043, 24.016], [3.949, 7.483, 19.832], [6.3, 8.221, 14.002], [9.416, 4.06, 18.758], [1.856, 7.343, 19.288], [4.257, 0.364, 18.476], [8.055, 4.041, 22.431], [8.099, 9.289, 24.395], [5.334, 4.048, 22.626], [1.557, 7.554, 24.02], [0.084, 0.55, 22.632], [1.919, 9.558, 18.278], [2.805, 7.56, 22.434], [0.083, 9.11, 17.828], [1.678, 0.941, 18.974], [8.055, 0.54, 22.436], [5.334, 7.551, 22.628], [6.07, 7.808, 19.402], [0.364, 2.517, 19.082], [0.082, 7.553, 22.634], [4.219, 2.299, 22.915], [6.805, 7.544, 24.019], [4.193, 9.355, 20.721], [5.015, 2.536, 15.494], [1.555, 0.553, 24.024], [8.104, 5.788, 24.389], [9.47, 2.298, 22.918], [4.281, 2.484, 20.654], [5.658, 2.296, 24.443], [2.85, 9.305, 24.394], [6.786, 4.869, 16.147], [6.985, 2.245, 20.312], [4.926, 4.325, 19.887], [8.322, 0.617, 20.163], [5.768, 9.357, 17.672], [1.968, 10.418, 16.5], [9.607, 2.282, 20.785], [5.033, 0.691, 20.234], [2.806, 4.051, 22.43], [2.855, 5.803, 24.384], [2.853, 2.306, 24.392], [9.472, 5.797, 22.917], [6.648, 10.418, 19.266], [3.756, 8.406, 17.917], [5.432, 3.108, 18.124], [9.468, 9.3, 22.921], [6.804, 0.543, 24.021], [6.72, 5.17, 20.026], [5.662, 5.797, 24.44], [4.222, 5.8, 22.912], [9.333, 5.799, 20.767], [0.084, 4.048, 22.632], [0.614, 2.529, 16.958], [5.3, 10.409, 16.09], [1.56, 4.051, 24.018], [4.218, 9.3, 22.919], [5.657, 9.296, 24.447], [2.805, 0.557, 22.437], [6.621, 2.86, 13.49], [2.832, 4.016, 16.443], [1.42, 4.201, 19.396], [9.926, 0.504, 16.458], [10.209, 8.883, 15.26], [4.819, 5.8, 14.818], [6.255, 3.212, 16.545], [6.421, 6.593, 15.094], [9.987, 9.506, 13.268], [9.346, 1.092, 18.561], [3.09, 7.272, 12.875], [6.629, 0.76, 14.538], [4.144, 5.816, 20.884], [3.413, 6.343, 16.62], [3.216, 1.682, 16.973], [9.002, 6.997, 18.591], [7.003, 5.656, 13.298], [7.831, 9.286, 16.952], [9.493, 6.278, 11.564], [4.268, 5.625, 18.469], [5.787, 7.502, 16.497], [3.552, 9.637, 11.889], [7.595, 2.059, 16.364]]}, "notes_on_the_results": {"known_limit": "Where our DFT code holds a lanthanide's 4f shell in the core, it uses pslibrary's PAW files with an added f projector. That projector was set by agreement with VASP, so a repeat in VASP isn't wholly independent. "}, "run_times": ["melt and quench of 2 cells with the learned potential PET-MAD, 64 runs (167 atoms): 3,200 to 5,192 s each on 4 vCPUs (AMD EPYC, Intel Xeon).", "r²SCAN relaxation in our DFT code, 128 runs (167 atoms): 168 to 844 s each on 16 vCPUs (AMD EPYC, Intel Xeon).", "HSE06 single point in our DFT code, 4 runs (167 atoms): 476 to 1,114 s each on 16 vCPUs (AMD EPYC, Intel Xeon)."]}